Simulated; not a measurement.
{"subject": "A step of wet etching: the Si–Si bond of Si(SiH₃)(SnH₃)(OH)–SiH₃, attacked in water by F⁻, with 3 further water molecules", "context": "The cluster is a free molecule that stands for one site of SiGeSn, with no lattice to hold it. The etchant is met in ammonium fluoride and buffered HF. Clusters and etchants are crossed systematically, so this needn't be a workable etch, and one step's rate isn't a film's etch rate.", "cluster_smiles": "O[Si:1]([SiH3])([SnH3])[SiH3:2]", "etchant_smiles": "[F-:3]", "numbered_atoms": "1 is the centre, 2 leaves it, and 3 or an atom like it attacks. Protons on N, O, S and halogens are free to move, so the names are of the starting forms.", "total_charge": -1, "method": {"search": "A learned potential (OrbMol-v2), with a correction for the solvent that we fitted to DFT, searched at random for the complexes, intermediates and saddles, with protons passing directly or by way of the other molecules. It kept only paths on which the named etchant breaks the named bond, though a water may bind the centre too, and which leave the cluster's other bonds whole. So an attack by another of the molecules, on another bond or on a capping group may be faster. Most of that search ran on a quicker network that we taught to copy the potential, which then refined the lowest. All structures are closed shells, so no path by way of radicals, or of the solid's own electrons and holes, was searched.", "structures_and_vibrations": "B3LYP-D4 in PySCF, in a C-PCM continuum of water with SMD's radii (but at least 2 Å for metals), then converged the lowest candidates, followed each saddle downhill to both its ends by relaxations in short steps, and gave the vibrations, by differences of its forces. Its basis is def2-SVP on H to F, and def2-TZVP on heavier atoms without the main groups' f functions, with diffuse functions on N, chalcogens and halogens. Every structure, vibration and energy here is from DFT or beyond. ", "energies": "Final energies are single points by PySCF, in the def2-TZVPD basis with density fitting, in SMD's continuum of water at 25 °C, with SMD18's radii for Br and I and at least 2 Å for each metal. Elements past Kr have def2's scalar-relativistic core potentials, and there is no other relativity, no spin–orbit coupling and no counterpoise correction. The second continuum is C-PCM, with 1.2 times the van der Waals radii (1.32 Å for H, and at least 2.4 Å for metals) and no surface tensions. The values in a vacuum are on the same structures. There most ions with two or more negative charges don't bind their last electrons, which only the basis holds in. CCSD(T) is a composite estimate of its basis limit in a vacuum, with ωB97M-V's solvation energy added: Hartree–Fock in quadruple zeta, MP2's correlation extrapolated from triple and quadruple zeta (both by PySCF), and Psi4's DLPNO-CCSD(T) less its local MP2 in triple zeta, with its normal cut-offs, but for a tight one on pairs and looser ones on triples. The bases are jun-cc-pV(n+d)Z for H, B to F and Al to Cl, cc-pwCVnZ for the d block, and aug-cc-pwCVnZ less its highest diffuse shell for the heavier p block, with core potentials from Cu on. The d block's outer cores and the heavier p block's d shells are correlated, and other cores are frozen. On 14 small reactions of ours, the local approximation was 0.014 eV (0.6% of their mean size) from canonical CCSD(T) on average, and at most 0.04 eV (3%), and bound every complex a little too weakly.", "charges_and_bond_orders": "Charges, Wiberg's bond orders (both in intrinsic atomic orbitals) and frontier levels are ωB97M-V's in SMD. Atoms are numbered by their lines in that point's own structure, and angles are in degrees.", "free_energies": "A free energy adds to each method's energy the zero-point and thermal terms of a rigid rotor and harmonic oscillator, with Grimme's free-rotor entropy for soft modes, at 1 mol/L. Each state is the lowest arrangement that was found for it, with no symmetry number or entropy of conformers, so values are for one bond. Changes of conformer and of hydrogen bonds, the moves of protons away from an intermediate's centre or within the reactants' and products' complexes, and a metal's uptake of water are all taken to be fast.", "barriers_and_rates": "The barrier is the largest rise in free energy along the path, from the separate reactants, their complex, or any intermediate that is reached before that rise's top. B3LYP-D4, with estimated thermal terms, judges which minima off the path are so reached. But where such a minimum seemed deep enough to raise the barrier, and its way in lay within about 30 kJ/mol of that top, ωB97M-V at 25 °C settles it for all methods. Every method's barrier is along the path that is lowest by ωB97M-V, which needn't be its own lowest. Rates are Eyring's, with no tunnelling or recrossing. The continuum is that of pure water at 25 °C at every temperature, which is a rough stand-in for a hot or concentrated bath, and its own entropy is counted in the energy. Bringing molecules together costs a gas's entropy here, so a barrier from the separate reactants probably grows too fast with temperature, by roughly 15 kJ/mol in 100 K, and these rates give no reliable activation energy."}, "known_errors": "These calculations missed their check against measurements, in every method. On 31 measured rates of molecules in water, ωB97M-V's barriers are 13 kJ/mol (17%) off on average, which is over a hundredfold in rate. It orders 49 of 53 clearly different pairs of molecules' rates rightly, but its differences are about as far off as the measured ones are large. Against 19 etch rates of Si, Ge and their compounds, each taken as one site's barrier, it's 27 kJ/mol (30%) off, and orders only 16 of 21 clear pairs rightly, so it doesn't predict selectivities. Its 22 activation energies are 30 kJ/mol (51%) too low on average. No molecule tested an oxidation, fluoride's attack on Si, or any bond of Si or Ge but Si–O, and nothing tested HfO₂, ZrO₂, a low-k film or any III–V compound but AlN. For Si–Si and Si–H bonds, ωB97M-V's barriers are 4 kJ/mol (5%) off on average against five etch rates of silicon, in baths with no oxidant. In our own tests, three new searches in place of the one, with an earlier and less thorough way of following them up, moved 102 barriers by 4 kJ/mol (6%) on average, 13 of them by over 10, and by at most 26. Converging and vibrating the structures again in a triple-zeta basis on every atom moved 21 smaller cases' barriers by 1.2 kJ/mol (1.4%) on average, and by at most 4. The forces leave out the grid's response. Adding it, on a finer grid, moved 34 structures' free energies by 0.3 kJ/mol on average (0.4% of a typical barrier), and by at most 3.", "separate_reactants": {"about": "The zero of every level is the cluster alone at 1 mol/L, and the etchant together with its waters at 1 mol/L, each in the continuum.", "cluster": {"centre": "Si2", "centre's_charge": 0.45, "centre's_neighbours": [{"atoms": "Si2–Si4", "group": "SiH₃, which leaves", "length_ang": 2.353, "bond_order": 0.96, "charge": 0.36}, {"atoms": "Si2–O1", "group": "OH", "length_ang": 1.682, "bond_order": 0.74, "charge": -0.9, "hydrogen_bonds_accepted": 0, "angle_from_the_leaving_atom": 111}, {"atoms": "Si2–Si3", "group": "SiH₃", "length_ang": 2.345, "bond_order": 0.98, "charge": 0.39, "angle_from_the_leaving_atom": 110}, {"atoms": "Si2–Sn5", "group": "SnH₃", "length_ang": 2.595, "bond_order": 0.92, "charge": 0.49, "angle_from_the_leaving_atom": 109}], "highest_filled_eV": -8.89, "lowest_empty_eV": 0.671}, "etchant_with_its_waters": {"molecules": "F⁻ + 3 H₂O", "highest_filled_eV": -11.043, "imaginary_modes_counted_as_real_per_cm": ["44i"]}}, "mechanism": "associative: the centre takes a new group, and the bond breaks afterwards", "lowest_path_found": [{"point": "the reactants' complex", "molecules": "Si₃SnH₁₀O + F⁻ + 3 H₂O", "free_energy_at_25_C_kJ_per_mol": {"ωB97M-V": 20.2, "PBE0-D3(BJ)": 16.3, "r²SCAN-D4": 14.1, "LC-ωPBE-D3(BJ)": 22.7, "ωB97M-V in C-PCM": 23.2}, "energy_without_thermal_terms_by_ωB97M-V_kJ_per_mol": -50.4, "centre": "Si2", "centre's_charge": 0.46, "centre's_neighbours": [{"atoms": "Si2–Si5", "group": "SiH₃, which leaves", "length_ang": 2.353, "bond_order": 0.95, "charge": 0.36}, {"atoms": "Si2–O1", "group": "OH", "length_ang": 1.663, "bond_order": 0.77, "charge": -0.91, "hydrogen_bonds_accepted": 1, "angle_from_the_leaving_atom": 112}, {"atoms": "Si2–Si3", "group": "SiH₃", "length_ang": 2.347, "bond_order": 0.97, "charge": 0.38, "angle_from_the_leaving_atom": 109}, {"atoms": "Si2–Sn4", "group": "SnH₃", "length_ang": 2.599, "bond_order": 0.92, "charge": 0.47, "angle_from_the_leaving_atom": 108}], "imaginary_modes_counted_as_real_per_cm": ["42i"]}, {"point": "saddle 1", "what": "Between the two ends of its descents, Si2–F6 forms.", "unstable_mode_per_cm": "116i", "that_mode_mostly_changes": ["Si2–F6"], "free_energy_at_25_C_kJ_per_mol": {"ωB97M-V": 36.8, "PBE0-D3(BJ)": 45.0, "r²SCAN-D4": 36.4, "LC-ωPBE-D3(BJ)": 49.7, "ωB97M-V in C-PCM": 30.3}, "energy_without_thermal_terms_by_ωB97M-V_kJ_per_mol": -32.7, "centre": "Si2", "centre's_charge": 0.62, "centre's_neighbours": [{"atoms": "Si2–Si5", "group": "SiH₃, which leaves", "length_ang": 2.346, "bond_order": 0.94, "charge": 0.36}, {"atoms": "Si2–O1", "group": "OH", "length_ang": 1.687, "bond_order": 0.72, "charge": -0.9, "hydrogen_bonds_accepted": 0, "angle_from_the_leaving_atom": 119}, {"atoms": "Si2–Si3", "group": "SiH₃", "length_ang": 2.347, "bond_order": 0.94, "charge": 0.35, "angle_from_the_leaving_atom": 116}, {"atoms": "Si2–Sn4", "group": "SnH₃", "length_ang": 2.648, "bond_order": 0.85, "charge": 0.34, "angle_from_the_leaving_atom": 102}, {"atoms": "Si2–F6", "group": "F", "length_ang": 2.173, "bond_order": 0.17, "charge": -0.66, "hydrogen_bonds_accepted": 2, "angle_from_the_leaving_atom": 80}]}, {"point": "intermediate 1", "what": "an adduct", "molecules": "Si₃SnH₁₀OF⁻ + 3 H₂O", "free_energy_at_25_C_kJ_per_mol": {"ωB97M-V": 15.1, "PBE0-D3(BJ)": 22.7, "r²SCAN-D4": 14.2, "LC-ωPBE-D3(BJ)": 35.0, "ωB97M-V in C-PCM": 5.0}, "energy_without_thermal_terms_by_ωB97M-V_kJ_per_mol": -49.7, "centre": "Si2", "centre's_charge": 0.85, "centre's_neighbours": [{"atoms": "Si2–Si5", "group": "SiH₃, which leaves", "length_ang": 2.341, "bond_order": 0.94, "charge": 0.32}, {"atoms": "Si2–O1", "group": "OH", "length_ang": 1.687, "bond_order": 0.7, "charge": -0.91, "hydrogen_bonds_accepted": 0, "angle_from_the_leaving_atom": 121}, {"atoms": "Si2–Si3", "group": "SiH₃", "length_ang": 2.342, "bond_order": 0.94, "charge": 0.32, "angle_from_the_leaving_atom": 117}, {"atoms": "Si2–Sn4", "group": "SnH₃", "length_ang": 2.896, "bond_order": 0.57, "charge": 0.11, "angle_from_the_leaving_atom": 86}, {"atoms": "Si2–F6", "group": "F", "length_ang": 1.78, "bond_order": 0.39, "charge": -0.61, "hydrogen_bonds_accepted": 2, "angle_from_the_leaving_atom": 96}]}, {"point": "saddle 2", "what": "Between the two ends of its descents, Si2–Si5 breaks.", "unstable_mode_per_cm": "55i", "that_mode_mostly_changes": ["Si2–Si5"], "free_energy_at_25_C_kJ_per_mol": {"ωB97M-V": 68.1, "PBE0-D3(BJ)": 77.9, "r²SCAN-D4": 74.5, "LC-ωPBE-D3(BJ)": 90.8, "ωB97M-V in C-PCM": 62.6}, "energy_without_thermal_terms_by_ωB97M-V_kJ_per_mol": 8.9, "centre": "Si2", "centre's_charge": 1.02, "centre's_neighbours": [{"atoms": "Si2–Si5", "group": "SiH₃, which leaves", "length_ang": 3.556, "bond_order": 0.09, "charge": -0.28}, {"atoms": "Si2–O1", "group": "OH", "length_ang": 1.675, "bond_order": 0.69, "charge": -0.86, "hydrogen_bonds_accepted": 2, "angle_from_the_leaving_atom": 69}, {"atoms": "Si2–Si3", "group": "SiH₃", "length_ang": 2.356, "bond_order": 0.94, "charge": 0.34, "angle_from_the_leaving_atom": 77}, {"atoms": "Si2–Sn4", "group": "SnH₃", "length_ang": 2.594, "bond_order": 0.91, "charge": 0.46, "angle_from_the_leaving_atom": 81}, {"atoms": "Si2–F6", "group": "F", "length_ang": 1.644, "bond_order": 0.6, "charge": -0.59, "hydrogen_bonds_accepted": 0, "angle_from_the_leaving_atom": 169}], "other_imaginary_modes_counted_as_real_per_cm": ["58i"]}, {"point": "intermediate 2", "what": "an intermediate with the bond broken and a new group on the centre", "molecules": "Si₂SnH₇OF + SiH₃⁻ + 3 H₂O", "free_energy_at_25_C_kJ_per_mol": {"ωB97M-V": 56.0, "PBE0-D3(BJ)": 62.9, "r²SCAN-D4": 56.1, "LC-ωPBE-D3(BJ)": 79.3, "ωB97M-V in C-PCM": 53.0}, "energy_without_thermal_terms_by_ωB97M-V_kJ_per_mol": -3.7, "centre": "Si2", "centre's_charge": 1.03, "centre's_neighbours": [{"atoms": "Si2–Si5", "group": "SiH₃, which leaves", "length_ang": 4.091, "bond_order": 0, "charge": -0.23}, {"atoms": "Si2–O1", "group": "OH", "length_ang": 1.641, "bond_order": 0.81, "charge": -0.9, "hydrogen_bonds_accepted": 1, "angle_from_the_leaving_atom": 47}, {"atoms": "Si2–Si3", "group": "SiH₃", "length_ang": 2.359, "bond_order": 0.94, "charge": 0.32, "angle_from_the_leaving_atom": 69}, {"atoms": "Si2–Sn4", "group": "SnH₃", "length_ang": 2.589, "bond_order": 0.92, "charge": 0.48, "angle_from_the_leaving_atom": 146}, {"atoms": "Si2–F6", "group": "F", "length_ang": 1.647, "bond_order": 0.58, "charge": -0.6, "hydrogen_bonds_accepted": 0, "angle_from_the_leaving_atom": 104}], "imaginary_modes_counted_as_real_per_cm": ["8i"]}, {"point": "saddle 3", "what": "Between the two ends of its descents, H10 moves from O1 to Si5.", "unstable_mode_per_cm": "848i", "that_mode_mostly_changes": ["O1–H10", "Si5–H10"], "free_energy_at_25_C_kJ_per_mol": {"ωB97M-V": 56.0, "PBE0-D3(BJ)": 60.2, "r²SCAN-D4": 48.6, "LC-ωPBE-D3(BJ)": 76.7, "ωB97M-V in C-PCM": 54.2}, "energy_without_thermal_terms_by_ωB97M-V_kJ_per_mol": 2.0, "centre": "Si2", "centre's_charge": 1.04, "centre's_neighbours": [{"atoms": "Si2–Si5", "group": "SiH₃, which leaves", "length_ang": 4.029, "bond_order": 0, "charge": -0.09}, {"atoms": "Si2–O1", "group": "OH", "length_ang": 1.625, "bond_order": 0.86, "charge": -0.94, "hydrogen_bonds_accepted": 1, "angle_from_the_leaving_atom": 44}, {"atoms": "Si2–Si3", "group": "SiH₃", "length_ang": 2.36, "bond_order": 0.93, "charge": 0.31, "angle_from_the_leaving_atom": 72}, {"atoms": "Si2–Sn4", "group": "SnH₃", "length_ang": 2.593, "bond_order": 0.92, "charge": 0.46, "angle_from_the_leaving_atom": 147}, {"atoms": "Si2–F6", "group": "F", "length_ang": 1.651, "bond_order": 0.57, "charge": -0.6, "hydrogen_bonds_accepted": 0, "angle_from_the_leaving_atom": 104}], "other_changing_bonds": [{"atoms": "O1–H10", "length_ang": 1.162, "bond_order": 0.46}, {"atoms": "Si5–H10", "length_ang": 1.925, "bond_order": 0.45}]}, {"point": "the products' complex", "molecules": "Si₂SnH₆OF⁻ + SiH₄ + 3 H₂O", "free_energy_at_25_C_kJ_per_mol": {"ωB97M-V": -54.2, "PBE0-D3(BJ)": -31.7, "r²SCAN-D4": -50.1, "LC-ωPBE-D3(BJ)": -33.1, "ωB97M-V in C-PCM": -57.2}, "energy_without_thermal_terms_by_ωB97M-V_kJ_per_mol": -117.7, "centre": "Si2", "centre's_charge": 1.1, "centre's_neighbours": [{"atoms": "Si2–Si5", "group": "SiH₄, which leaves", "length_ang": 4.462, "bond_order": 0, "charge": 0.57}, {"atoms": "Si2–O1", "group": "O", "length_ang": 1.588, "bond_order": 1.0, "charge": -1.07, "hydrogen_bonds_accepted": 2}, {"atoms": "Si2–Si3", "group": "SiH₃", "length_ang": 2.364, "bond_order": 0.9, "charge": 0.29}, {"atoms": "Si2–Sn4", "group": "SnH₃", "length_ang": 2.614, "bond_order": 0.87, "charge": 0.37}, {"atoms": "Si2–F6", "group": "F", "length_ang": 1.659, "bond_order": 0.56, "charge": -0.61, "hydrogen_bonds_accepted": 0}]}], "barrier": {"at_25_C_kJ_per_mol": {"ωB97M-V": 68.1, "PBE0-D3(BJ)": 77.9, "r²SCAN-D4": 74.5, "LC-ωPBE-D3(BJ)": 90.8, "ωB97M-V in C-PCM": 62.6}, "range_over_the_methods_kJ_per_mol": 28.2, "that_range_as_percent_of_ωB97M-V's_barrier": 41, "by_ωB97M-V_it_runs": "from the separate reactants to saddle 2", "its_parts_by_ωB97M-V_kJ_per_mol": {"energy_in_a_vacuum": -72.8, "the_continuum": 81.6, "zero_point_energy": 4.1, "thermal_enthalpy": 0.2, "minus_T_times_entropy": 55.0}, "the_same_rise_by_the_structures'_B3LYP-D4_kJ_per_mol": 93.2}, "rates": [{"celsius": 25, "barrier_by_ωB97M-V_kJ_per_mol": 68.1, "log10_of_the_rate_per_second_with_1_mol_per_L_of_etchant": {"ωB97M-V": 0.9, "PBE0-D3(BJ)": -0.9, "r²SCAN-D4": -0.3, "LC-ωPBE-D3(BJ)": -3.1, "ωB97M-V in C-PCM": 1.8}, "log10_of_the_dilute_rate_constant_from_the_separate_reactants_by_ωB97M-V_L_per_mol_s": 0.9}, {"celsius": 80, "barrier_by_ωB97M-V_kJ_per_mol": 78.2, "log10_of_the_rate_per_second_with_1_mol_per_L_of_etchant": {"ωB97M-V": 1.3, "PBE0-D3(BJ)": -0.1, "r²SCAN-D4": 0.4, "LC-ωPBE-D3(BJ)": -2.1, "ωB97M-V in C-PCM": 2.1}}], "another_path": {"mechanism": "associative: the centre takes a new group, and the bond breaks afterwards", "points": ["the reactants' complex", "saddle 1", "intermediate 1", {"point": "saddle 4", "what": "Between the two ends of its descents, Si2–Si5 breaks and H10 moves from O1 to Si5.", "unstable_mode_per_cm": "35i", "that_mode_mostly_changes": ["Si2–Si5", "Si5–H10"], "free_energy_at_25_C_kJ_per_mol": {"ωB97M-V": 71.4, "PBE0-D3(BJ)": 81.0, "r²SCAN-D4": 75.3, "LC-ωPBE-D3(BJ)": 95.9, "ωB97M-V in C-PCM": 62.1}, "energy_without_thermal_terms_by_ωB97M-V_kJ_per_mol": 11.8, "centre": "Si2", "centre's_charge": 1.04, "centre's_neighbours": [{"atoms": "Si2–Si5", "group": "SiH₃, which leaves", "length_ang": 3.709, "bond_order": 0.06, "charge": -0.26}, {"atoms": "Si2–O1", "group": "OH", "length_ang": 1.666, "bond_order": 0.71, "charge": -0.88, "hydrogen_bonds_accepted": 2, "angle_from_the_leaving_atom": 61}, {"atoms": "Si2–Si3", "group": "SiH₃", "length_ang": 2.357, "bond_order": 0.93, "charge": 0.34, "angle_from_the_leaving_atom": 76}, {"atoms": "Si2–Sn4", "group": "SnH₃", "length_ang": 2.595, "bond_order": 0.9, "charge": 0.46, "angle_from_the_leaving_atom": 86}, {"atoms": "Si2–F6", "group": "F", "length_ang": 1.64, "bond_order": 0.61, "charge": -0.59, "hydrogen_bonds_accepted": 0, "angle_from_the_leaving_atom": 162}], "other_changing_bonds": [{"atoms": "O1–H10", "length_ang": 1.027, "bond_order": 0.65}, {"atoms": "Si5–H10", "length_ang": 2.263, "bond_order": 0.19}], "other_imaginary_modes_counted_as_real_per_cm": ["11i"]}, "the products' complex"], "barrier_at_25_C_kJ_per_mol": {"ωB97M-V": 71.4, "PBE0-D3(BJ)": 81.0, "r²SCAN-D4": 75.3, "LC-ωPBE-D3(BJ)": 95.9, "ωB97M-V in C-PCM": 62.1}}, "net_reaction": {"about": "That bond's reaction with the neutral reagent, between separate molecules in the continuum with no explicit water, each at 1 mol/L but for water, which is pure. Against eight measured equilibria, ωB97M-V's net reactions are 28 kJ/mol (109%) too favourable for the four in which HF replaces a borate's OH, and 6 (47%) off on average for the rest. Against the NBS tables (Wagman et al., J. Phys. Chem. Ref. Data 11, Suppl. 2, 1982), ωB97M-V in SMD hydrates a lone HF 14 kJ/mol (43%) too weakly, and a water 4 kJ/mol (16%) too strongly, which by itself makes the side with HF too high.", "smiles": "F + O[Si]([SiH3])([SiH3])[SnH3] >> O[Si](F)([SiH3])[SnH3] + [SiH4]", "free_energy_at_25_C_kJ_per_mol": {"ωB97M-V": -132.0, "PBE0-D3(BJ)": -106.6, "r²SCAN-D4": -124.4, "LC-ωPBE-D3(BJ)": -115.4, "CCSD(T)": -123.6, "ωB97M-V in C-PCM": -132.3}, "energy_without_thermal_terms_by_ωB97M-V_kJ_per_mol": -125.0}, "other_saddles_or_held_points": {"about": "These are the structures' own B3LYP-D4 energies, with no thermal terms, above the reactants' complex. None is on the paths above.", "list": [{"between": ["the reactants' complex", "a side reaction's product"], "is_a_saddle": true, "energy_kJ_per_mol": 32.2, "changing_bonds_ang": ["Si–Sn 2.64", "Si–F 2.26"]}]}, "starts_in_the_search": 9577, "series": ["Si(SiH₃)(OH)R–SiH₃, in which what changes is the group R on the centre", "Si(SiH₃)(SnH₃)(OH)–SiH₃ with each etchant"], "structures_ang": {"the separate cluster": ["O 1.414 1.613 0.447", "Si 0.271 0.422 0.126", "Si -1.007 0.221 2.083", "Si -1.113 1.021 -1.680", "Sn 1.419 -1.844 -0.406", "H 2.071 1.806 -0.241", "H -0.157 -0.187 3.232", "H -1.680 1.503 2.425", "H -2.046 -0.820 1.862", "H -1.848 2.286 -1.410", "H -2.104 -0.064 -1.911", "H -0.313 1.202 -2.921", "H 0.260 -3.073 -0.717", "H 2.404 -2.367 0.903", "H 2.428 -1.717 -1.792"], "the reactants' complex": ["O -0.947 -1.088 0.463", "Si -0.931 0.574 0.413", "Si -1.600 1.350 2.525", "Sn 1.445 1.509 -0.070", "Si -2.385 1.423 -1.230", "F 0.260 -2.276 -1.367", "O 2.502 -2.432 -0.040", "O 0.694 -0.687 -3.398", "O 0.892 -2.243 2.291", "H -0.493 -1.584 -0.306", "H -0.644 0.925 3.582", "H -1.649 2.836 2.501", "H -2.951 0.841 2.888", "H 1.611 3.119 0.516", "H 1.806 1.568 -1.755", "H 2.683 0.569 0.668", "H -2.013 0.934 -2.584", "H -3.799 1.033 -0.970", "H -2.303 2.910 -1.230", "H 1.675 -2.373 -0.593", "H 2.876 -1.537 -0.064", "H 0.526 -1.287 -2.623", "H 1.042 0.126 -2.999", "H 0.143 -1.844 1.802", "H 1.558 -2.368 1.580"], "saddle 1": ["O -2.272 0.484 -0.863", "Si -1.239 0.623 0.464", "Si -0.268 -1.331 1.329", "Sn -3.200 1.028 2.197", "Si 0.017 2.590 0.704", "F 0.258 0.293 -1.076", "O 0.239 -1.828 -2.748", "O 2.853 -0.015 -0.830", "O 2.972 -2.396 -2.192", "H -1.772 0.335 -1.682", "H -0.799 -1.682 2.677", "H -0.563 -2.479 0.428", "H 1.211 -1.219 1.457", "H -2.649 1.263 3.829", "H -4.361 -0.257 2.356", "H -4.200 2.424 1.917", "H -0.098 3.413 -0.533", "H -0.446 3.438 1.840", "H 1.461 2.306 0.932", "H 0.187 -1.047 -2.151", "H 1.169 -2.123 -2.648", "H 1.873 0.140 -0.879", "H 3.037 -0.139 0.114", "H 3.023 -1.542 -1.693", "H 3.565 -2.280 -2.949"], "intermediate 1": ["O -2.237 0.626 -1.019", "Si -0.927 0.624 0.044", "Si -0.350 -1.330 1.199", "Sn -2.991 0.974 2.046", "Si -0.025 2.635 0.832", "F 0.223 0.414 -1.299", "O 0.346 -2.040 -2.723", "O 2.934 0.068 -0.853", "O 2.989 -2.499 -1.866", "H -1.980 0.531 -1.950", "H -0.082 -0.966 2.618", "H -1.479 -2.301 1.188", "H 0.852 -2.051 0.684", "H -2.717 1.248 3.766", "H -4.178 -0.322 2.179", "H -4.106 2.306 1.745", "H -1.003 3.749 0.694", "H 0.276 2.474 2.282", "H 1.234 3.072 0.158", "H 0.223 -1.170 -2.302", "H 1.265 -2.285 -2.476", "H 1.982 0.257 -0.986", "H 3.057 0.096 0.108", "H 3.062 -1.592 -1.481", "H 3.633 -2.516 -2.590"], "saddle 2": ["O -0.882 -0.260 0.556", "Si -0.364 1.275 0.130", "Si 1.891 1.677 0.682", "Sn -1.110 1.931 -2.266", "Si 1.375 -1.227 -1.704", "F -1.271 2.181 1.159", "O -0.338 -1.245 3.106", "O 1.811 -2.376 1.649", "O -3.597 -0.790 0.038", "H -0.312 -0.893 0.030", "H 2.350 0.757 1.753", "H 2.756 1.521 -0.513", "H 2.029 3.077 1.176", "H 0.155 2.723 -3.112", "H -2.449 3.010 -2.202", "H -1.586 0.555 -3.173", "H 2.835 -1.650 -1.646", "H 1.523 -0.094 -2.706", "H 0.869 -2.297 -2.660", "H -0.663 -0.864 2.261", "H -1.011 -1.892 3.365", "H 1.090 -2.038 2.225", "H 1.619 -1.968 0.779", "H -2.651 -0.633 0.246", "H -4.071 -0.480 0.824"], "intermediate 2": ["O -0.690 0.156 1.006", "Si -1.633 0.140 -0.338", "Si -0.902 1.676 -1.972", "Sn -1.908 -2.300 -1.157", "Si 0.893 2.925 1.276", "F -3.137 0.643 0.106", "O 2.653 0.237 -0.261", "O 0.243 -2.120 2.199", "O 1.896 -2.436 0.021", "H -0.098 1.008 1.133", "H 0.505 1.389 -2.347", "H -1.019 3.086 -1.517", "H -1.754 1.504 -3.181", "H -0.451 -2.858 -1.878", "H -3.146 -2.414 -2.342", "H -2.300 -3.363 0.133", "H 1.741 3.596 0.208", "H 1.739 3.272 2.491", "H -0.172 3.999 1.424", "H -0.116 -1.265 1.859", "H 2.346 -0.694 -0.159", "H 0.736 -1.887 3.000", "H 1.965 0.779 0.172", "H 1.291 -2.670 -0.701", "H 1.319 -2.403 0.824"], "saddle 3": ["O -0.445 0.035 1.169", "Si -1.600 0.076 0.026", "Si -1.307 1.852 -1.500", "Sn -1.834 -2.255 -1.084", "Si 0.870 2.768 1.726", "F -3.053 0.373 0.751", "O 2.595 0.582 -0.636", "O 0.830 -2.300 1.680", "O 2.110 -2.154 -0.741", "H 0.113 1.033 1.376", "H 0.002 1.718 -2.191", "H -1.370 3.184 -0.839", "H -2.383 1.793 -2.527", "H -3.314 -2.418 -1.944", "H -1.770 -3.518 0.083", "H -0.563 -2.537 -2.209", "H 1.573 3.560 0.645", "H 1.859 2.915 2.862", "H -0.190 3.763 2.145", "H 0.346 -1.442 1.561", "H 2.402 -0.384 -0.677", "H 0.138 -2.978 1.638", "H 1.922 0.940 -0.032", "H 1.422 -2.315 -1.406", "H 1.650 -2.291 0.125"], "the products' complex": ["O -0.025 0.838 1.604", "Si 1.171 -0.205 1.588", "Si 2.888 0.331 0.053", "Sn 0.381 -2.676 1.272", "Si -0.466 -0.478 -2.554", "F 1.946 -0.232 3.054", "O -2.757 1.810 -0.865", "O -2.530 0.040 1.309", "O -0.169 2.728 -0.232", "H -0.478 -0.625 -1.083", "H 3.401 1.716 0.250", "H 2.386 0.226 -1.344", "H 4.036 -0.609 0.189", "H 0.791 -3.715 2.589", "H 1.064 -3.413 -0.132", "H -1.328 -2.814 1.076", "H -1.810 -0.798 -3.096", "H 0.527 -1.418 -3.131", "H -0.097 0.910 -2.921", "H -2.787 1.133 -0.153", "H -1.871 2.217 -0.736", "H -2.474 -0.902 1.090", "H -1.574 0.317 1.454", "H -0.149 3.581 0.226", "H -0.077 2.038 0.493"], "saddle 4": ["O -0.350 0.453 -0.009", "Si 0.921 -0.304 0.758", "Si 2.984 0.154 -0.285", "Sn 0.423 -2.818 1.166", "Si 0.301 -1.027 -2.826", "F 0.920 0.446 2.216", "O -2.973 2.837 1.741", "O -2.826 0.058 1.230", "O -0.654 3.226 0.167", "H -0.322 0.125 -0.981", "H 2.944 1.461 -0.992", "H 3.305 -0.923 -1.254", "H 4.064 0.200 0.740", "H 0.392 -3.192 2.845", "H 1.628 -3.798 0.435", "H -1.096 -3.255 0.499", "H -0.800 -1.300 -3.844", "H 0.811 -2.456 -2.689", "H 1.363 -0.521 -3.794", "H -3.029 1.866 1.609", "H -2.171 3.083 1.231", "H -3.473 -0.282 0.593", "H -1.990 0.144 0.719", "H 0.116 3.562 0.652", "H -0.487 2.261 0.072"]}, "run_times": ["search by a learned potential (OrbMol-v2) plus a model of solvation (25 atoms): 545 s on 32 vCPUs (AMD EPYC).", "convergence of saddles, with the descents to their ends, by B3LYP-D4 in C-PCM water, in PySCF, 4 runs (25 atoms): 336 to 1,793 s each on 8 vCPUs (AMD EPYC, Intel Xeon).", "relaxation of the lowest candidates by B3LYP-D4 in C-PCM water, in PySCF, 5 runs (25 atoms): 67 to 770 s each on 8 vCPUs (AMD EPYC).", "vibrations by B3LYP-D4 in C-PCM water, in PySCF, 9 runs (15 to 25 atoms): 227 to 1,065 s each on 16 vCPUs (AMD EPYC, Intel Xeon).", "search by a learned potential (OrbMol-v2) plus a model of solvation, 3 runs (10 to 15 atoms): 61 to 170 s each on 16 vCPUs (AMD EPYC, Intel Xeon).", "relaxation of the lowest candidates by B3LYP-D4 in C-PCM water, in PySCF, 5 runs (2 to 15 atoms): 12 to 351 s each on 4 vCPUs (AMD EPYC, Intel Xeon).", "vibrations by B3LYP-D4 in C-PCM water, in PySCF, 4 runs (2 to 12 atoms): 7 to 258 s each on 4 vCPUs (AMD EPYC, Intel Xeon).", "search by a learned potential (OrbMol-v2) plus a model of solvation, 2 runs (2 to 5 atoms): 11 to 16 s each on 4 vCPUs (AMD EPYC).", "def2-TZVPD single points in PySCF, in four functionals in SMD water, and in ωB97M-V also in C-PCM and a vacuum, 13 runs (2 to 25 atoms): 11 to 1,099 s each on 4 vCPUs (AMD EPYC, Intel Xeon)."]}